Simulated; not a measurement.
{"formula": "CoP3", "space_group": "Im-3", "property": "point defect", "of": {"defect": "Ge on P's site"}, "method": {"name": "HSE06 supercell at one k-point, with the atoms held where r²SCAN left them after a search in PBEsol, and corrected for its size", "program": "VASP 6.6.1, with our DFT code for the band gap and the permittivities, and pydefect 0.10.1 for the correction", "known_error": "Only two deep acceptors' levels were checked, which were 0.06 and 0.13 eV deeper than measured; those tests had no host whose gap r²SCAN closes."}, "notes": ["This method can miss carriers that trap themselves on low-spin Co in its oxides, so it may miss one on Co here, and a shallow level may in truth be deep.", "A shallow level's depth isn't the hybrid's own, since the model takes its mass and permittivity from the study in r²SCAN. HSE06 may make the gap of a non-magnetic compound of Co far too wide, as it does pyrite's by over 1 eV, so levels may lie nearer one edge or both than is given."], "caution": "Some of these results are doubtful; see the notes after them.", "structure": {"cell": {"a": 7.69}, "sites": [["Co", "8c", 0.25, 0.25, 0.25], ["P", "24g", 0, 0.1455, 0.3478]], "relaxed_in": "r²SCAN", "starting_structure": "a measured one from the Crystallography Open Database"}, "values": {"host_band_gap_eV": 0.19, "stable_charges": [0, -1], "transition_levels": [{"charges": "0/-1", "above_valence_band_eV": 0.0, "below_conduction_band_eV": 0.19, "kind": "shallow acceptor"}]}, "ground_state": {"method": "r²SCAN", "program": "our DFT code", "energy_above_hull_meV_per_atom": 0, "magnetic_order": "none"}, "notes_on_the_results": {"notes": ["Charges from +1 to −1 were calculated, in a supercell of 64 atoms whose images lie 10.9 Å apart. There, at one mean-value k-point, away from Γ, VASP relaxed eight defect structures with PBEsol, and then, with r²SCAN, the best at each charge that the defect held. A relaxation stops, often at its first step in the second functional, once it is predicted to gain under 4 meV more in the first or 8 meV in the second, and that gain is counted. One that runs out of steps may have up to 50 meV left. The size correction (after Kumagai and Oba) uses a static permittivity of 16.8, from our DFT code's perturbation theory with r²SCAN. That functional gives this crystal next to no gap, so the permittivity is a rough one, from a coarse k-mesh that avoids the points of high symmetry, and with the response to a field in HSE06.", "VASP then ran HSE06 on two of the defect's structures and on the perfect cell, with the atoms held. Those are the states that were stable in r²SCAN or might become so, and the hybrid hasn't tested any other charge. The valence-band top is the perfect cell's highest level, moved by r²SCAN's step from its k-point to the true top, and the gap of 0.2 eV is HSE06's by our DFT code.", "As the Fermi level rises through the gap, the defect's charge goes from 0 to −1. (0/−1) is shallow: no deeper state of its hole was found, and a hydrogen-like model with a calculated band mass of 0.16 free-electron masses binds it by under 0.01 eV. No positive state was found to be stable in the gap.", "Counting from the valence-band top, the study from r²SCAN's energies, in the same gap, has (0/−1) shallow, under 0.01 eV from the valence-band top by a hydrogen-like model.", "At a charge of −1, it has 2 Co at 2.29 Å and 2 P at 2.32 to 2.42 Å, where P had 2 Co at 2.22 Å and 2 P at 2.24 to 2.34 Å.", "In HSE06 some of the charge is in a band at a charge of 0, so that state is left out.", "These further numbers aren't settled. A state at a charge of 0 isn't counted, since some of the charge is in a band. If it is counted, then by HSE06's own states, at 0 and −1, (0/−1) lies 0.65 eV inside the valence band. The energy of so spread a hole depends on the cell. At its one k-point, the perfect crystal's highest filled level lies 1.04 eV below the valence-band top, and the hole gains up to 0.14 eV by exchange with itself.", "With so narrow a gap in r²SCAN the bands are far from parabolic, so the band mass is rough, and so is a shallow level's depth. Only the nearest neighbours are listed, so longer bonds may be left out.", "In r²SCAN the crystal's bands meet or nearly do, so its step to the valence-band top is rough.", "The remaining notes are on the crystal's structure and ground state.", "The ground state's bands, in r²SCAN, touch or overlap only slightly, and that functional can close a real gap."]}, "run_times": {"this_property": ["Our DFT code, r²SCAN single point (16 atoms, 4×4×4 k-mesh): 7 s on 4 vCPUs (AMD EPYC).", "Our DFT code, HSE06 single point with band energies, 2 runs (16 atoms, 4×4×4 k-mesh): 35 s (bands at 1 k-point) and 47 s (bands at 2 k-points) on 16 vCPUs (AMD EPYC).", "Our DFT code, r²SCAN single point with band energies (16 atoms, 5×5×5 k-mesh, bands at 4 k-points): 6 s on 4 vCPUs (AMD EPYC).", "Our DFT code, r²SCAN DFPT permittivity and Born charges with their ground state (16 atoms, 32 k-points): 5.9 min on 4 vCPUs (AMD EPYC).", "Our DFT code, HSE06 DFPT permittivity and Born charges with their ground state (16 atoms, 32 k-points): 19 min on 16 vCPUs (AMD EPYC).", "Our DFT code, r²SCAN DFPT Γ-point phonons with their ground state (16 atoms, 32 k-points): 17 min on 16 vCPUs (AMD EPYC).", "pydefect, finite-size charge corrections, 8 runs: 2 to 3 s each on 4 vCPUs, summing to 21 s.", "Its runs, timed or not, include those on the perfect crystal, and the semilocal search for the defect's structures."]}}